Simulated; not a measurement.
{"formula": "Ca2AgGe3", "space_group": "Fmmm", "property": "orbital make-up of the electronic states", "method": {"name": "r²SCAN, with Löwdin's projections of the states", "program": "our DFT code", "known_error": "In our tests on 61 crystals, our DFT code and VASP agreed within 0.05 eV on a centre and 1 point on a share nine times in ten, but another choice of orbitals often changes a share by 10 to 60% of itself, and typically moves a centre by 0.1 eV, or by 0.3 for an early metal's d and 0.7 for a metal's p."}, "notes": ["Our DFT code projects the states on free atoms' orbitals, made orthogonal by Löwdin's method, and our own script averages over energy, so counts and shares are approximate.", "A shell's centre is the mean energy of the middle 80% of its filled states, over all its element's atoms, and its marks are the means around their 10% and 90% points. Its count includes its share of the bonds, so a formally empty shell has one too.", "Energies are from the Fermi level, and states are counted down to −12 eV, or −17 for Ge 4s and Ge 4p. A shell may have gaps between its marks, so its centre is a mean and needn't be a level. Weight in a distant band can pull a mark far out, and the centre too.", "Densities of states are of both spins, and are converged to about 5%, except beside narrow peaks and in dips. Those at the Fermi level are averaged over about 0.1 eV, so beside a steep edge they take in its tail.", "The rest of the states lies in shells that aren't named, such as most elements' outer s, or in no orbital, as between the atoms. Most metals' empty p shells aren't projected on, so their neighbours' counts and shares take in part of that weight.", "The empty d shell of Ca is projected on for the shares, and not for the counts.", "The d shell of Ca is wide enough to take in part of the neighbours' states, so its weight at the Fermi level can be too high."], "values": {"filled_shells": {"Ag 4d": {"electrons_per_atom": 9.8, "centre_eV": -5.77, "lower_mark_eV": -6.5, "upper_mark_eV": -4.8}, "Ge 4s": {"electrons_per_atom": 1.5, "centre_eV": -9.16, "lower_mark_eV": -11.5, "upper_mark_eV": -4.0}, "Ge 4p": {"electrons_per_atom": 3.4, "centre_eV": -3.09, "lower_mark_eV": -7.5, "upper_mark_eV": -0.9}}, "states_at_the_fermi_level_per_eV_per_atom": 0.17, "mean_states_per_eV_per_atom_in_ranges_from_the_fermi_level": {"−1.5 to 0 eV": 0.31, "−0.3 to 0 eV": 0.16, "0 to 0.3 eV": 0.2, "0 to 1.5 eV": 0.35}, "shares_at_the_fermi_level_percent": {"Ge 4p": 45, "Ca 3d": 38, "Ge 4s": 3, "Ag 4d": 2, "the rest": 12}, "states_at_the_fermi_level_per_eV_per_atom_of_its_element": {"Ca 3d": 0.19, "Ag 4d": 0.019, "Ge 4s": 0.01, "Ge 4p": 0.15}}, "structure": {"cell": {"a": 8.656, "b": 8.544, "c": 14.774}, "sites": [["Ca", "8f", 0.25, 0.25, 0.25], ["Ca", "8g", 0.2461, 0, 0], ["Ag", "8i", 0, 0, 0.3334], ["Ge", "8i", 0, 0, 0.1641], ["Ge", "16m", 0, 0.2475, 0.0819]], "relaxed_in": "r²SCAN", "starting_structure": "a calculated one from the Open Quantum Materials Database"}, "ground_state": {"method": "r²SCAN", "program": "our DFT code", "energy_above_hull_meV_per_atom": 1, "magnetic_order": "none"}, "notes_on_the_results": {"notes": ["Within 1.5 eV of the Fermi level the density of states, per eV and atom and averaged over about 0.1 eV, is highest (0.56) at the upper end of that range. Within 1.5 eV of the Fermi level it is lowest (0.15) at −0.10 eV."]}, "run_times": {"this_property": ["Our DFT code, r²SCAN single point with density of states, 2 runs (12 atoms, 7×7×7 k-mesh, 12×12×12 k-mesh for the density of states): 28 to 69 s each on 16 vCPUs.", "Of these, the runs added for the analysis of the shells (methods run: r²SCAN) used 7.5 vCPU-minutes.", "Of these, the runs added for the analysis of the Fermi level (methods run: r²SCAN) used 18 vCPU-minutes.", "A calculation may also rest on runs that weren't added for it."]}}